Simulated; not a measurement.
{"formula": "Sc2MgAu2", "space_group": "P4/mbm", "property": "electric field gradients and quadrupole couplings", "method": {"name": "r²SCAN", "program": "dft", "known_error": "These runs use's own PAW data, which differ from the ground state's."}, "notes": ["The gradients are for atoms at rest. Vzz is the tensor's principal value of largest size. A coupling is the size of eQVzz/h, for the isotope's tabulated quadrupole moment Q (Stone, IAEA, INDC(NDS)-0833, 2021).", "Spin–orbit coupling is left out, which can move the gradients at and beside Au. In our tests it moved some heavy elements' by next to nothing, and Bi's in Bi₂Se₃ by over half."], "caution": "Some of these results are doubtful; see the notes after them.", "values": {"sites": {"Sc": {"Vzz_1e21_V_per_m2": 2.68, "asymmetry": 0.15, "isotope": "45Sc", "quadrupole_coupling_size_MHz": 14.3, "highest_NQR_line_MHz": 3.05}, "Mg": {"Vzz_1e21_V_per_m2": 2.0, "asymmetry": 0.0, "isotope": "25Mg", "quadrupole_coupling_size_MHz": 9.63, "highest_NQR_line_MHz": 2.89}, "Au": {"Vzz_1e21_V_per_m2": 22.4, "asymmetry": 0.58, "Vzz_axis": "along c", "isotope": "197Au", "quadrupole_coupling_size_MHz": 296, "highest_NQR_line_MHz": 156}}}, "structure": {"cell": {"a": 7.676, "c": 3.457}, "sites": [["Sc", "4g", 0.1608, 0.6608, 0], ["Mg", "2b", 0, 0, 0.5], ["Au", "4h", 0.3632, 0.8632, 0.5]], "relaxed_in": "r²SCAN", "starting_structure": "a calculated one from the Open Quantum Materials Database"}, "ground_state": {"method": "r²SCAN", "program": "dft", "energy_above_hull_meV_per_atom": 0, "magnetic_order": "none"}, "notes_on_the_results": {"notes": ["By Löwdin's projections in the DFT code, Au's d orbitals hold 9.61 electrons, and dxy + dx²−y² − (dxz + dyz)/2 − dz² is −0.01, with z along the axis of Vzz. These counts move charge from anions to cations, so they compare only between sites with like neighbours, and to about 0.03 electron. A positive imbalance makes Vzz more positive, but uneven p orbitals, which aren't counted, often outweigh it.", "The gradient at Au is less sure than the known error says. Those of linear gold(I) were 11 to 38% too small, and those of square-planar gold(III) up to 1.9 mm/s off, most of all where the measured one is near zero.", "At Sc and Mg, a coarser mesh of k-points may change the gradient by up to a quarter, or by 0.04 × 10²¹ V/m² where it is small."]}, "run_times": {"this_property": ["r²SCAN single point with electric field gradients (10 atoms, 1,944 k-points): 1.7 min on 4 vCPUs (Intel Xeon).", "r²SCAN single point with electric field gradients on a coarser k-mesh as a check (10 atoms, 882 k-points): 24 s on 4 vCPUs (Intel Xeon).", "r²SCAN single point (10 atoms, 448 k-points): 30 s on 4 vCPUs (AMD EPYC).", "Together these used 10 vCPU-minutes."]}}